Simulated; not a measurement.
{"formula": "AgHf4S8", "space_group": "R-3m", "property": "relaxed structure and formation energy", "method": {"name": "r²SCAN", "program": "dft", "known_error": "On compounds other than oxides and halides in our tests, it missed measured formation enthalpies by 0.06 eV per atom and volumes by 1.6% on average. Its competing phases and elements may have used any of our builds. Put on one zero, their energies agreed within 0.13 meV per atom in nine of ten, but about one magnetic run in fifty ended in another state."}, "notes": ["A learned potential took the relaxation's first steps, and DFT finished it. No distortion of lower symmetry was looked for, except any that an order of spins or orbitals brings, so the crystal may be unstable against one.", "The values with spin–orbit coupling rest on a further run, with no atom moved. All the others leave it out.", "The hull is built from a list of measured and predicted phases of these elements, in the same method. Most of those were relaxed by a learned potential and then loosely by DFT, which in a few left the potential's cell as it was.", "In our tests the cohesive energies of 22 transition metals missed by 0.4 eV per atom on average, and a compound carries its elements' errors in proportion.", "The states at the Fermi level are averaged over about 0.1 eV.", "A label such as Hf1 counts that element's sites, in the structure's order.", "The formation energy is relative to fcc Ag, hcp Hf and orthorhombic S₈.", "Our list of phases has no other structure of this formula, so none was compared."], "values": {"formation_energy_eV_per_atom": -1.591, "energy_above_hull_meV_per_atom": 74, "cohesive_energy_eV_per_atom": 5.59, "band_gap_eV": 0.0, "states_at_fermi_level_per_eV_per_atom": 0.36, "unenhanced_sommerfeld_coefficient_mJ_per_K2_per_mol_of_atoms": 0.86, "density_g_per_cm3": 6.01, "volume_Å3_per_atom": 22.93, "magnetic_order": "none", "formation_energy_with_spin_orbit_eV_per_atom": -1.588, "band_gap_with_spin_orbit_eV": 0.0, "states_at_fermi_level_with_spin_orbit_per_eV_per_atom": 0.37, "dimensions_of_bonding": 3, "is_polar": false, "nearest_neighbours_Å": {"Hf–S": 2.55, "Ag–S": 2.77}, "neighbours": {"Ag": "6 S at 2.77 Å [AgS₆ octahedron, angles 82 to 98°]", "Hf1": "6 S at 2.55 Å [HfS₆ octahedron]", "Hf2": "6 S (2 at 2.55 and 4 at 2.56 Å) [HfS₆ octahedron]", "S1": "3 Hf at 2.55 Å", "S2": "3 Hf (1 at 2.55 and 2 at 2.56 Å) and 1 Ag at 2.77 Å"}, "shortest_distances_of_other_pairs_Å": {"Hf–Hf": 3.63, "Ag–Hf": 3.88}, "lowest_mixture_of_other_formulas": [{"formula": "HfS2", "space_group": "P-3m1", "share_of_atoms": 0.923, "formation_energy_eV_per_atom": -1.804, "structure_is_from": "the Materials Project"}, {"formula": "Ag", "share_of_atoms": 0.077}], "energy_above_that_mixture_meV_per_atom": 74}, "structure": {"cell": {"a": 7.255, "c": 19.617}, "sites": [["Ag", "3a", 0, 0, 0], ["Hf", "3b", 0, 0, 0.5], ["Hf", "9d", 0.5, 0, 0.5], ["S", "6c", 0, 0, 0.2406], ["S", "18h", 0.1661, 0.8339, 0.5749]], "relaxed_in": "r²SCAN", "before_relaxation": {"source": "a calculated one from the Alexandria database", "space_group": "R-3m", "cell": {"a": 7.241, "c": 20.088}, "sites": [["Ag", "3a", 0, 0, 0], ["Hf", "3b", 0, 0, 0.5], ["Hf", "9d", 0.5, 0, 0.5], ["S", "6c", 0, 0, 0.2395], ["S", "18h", 0.1663, 0.8337, 0.5739]]}}, "notes_on_the_results": {"notes": ["Through its 6 S, Ag shares edges with 6 Hf, and corners with 6 Hf. Through its 6 S, Hf1 shares edges with 6 Hf, and corners with 6 Ag. Through its 6 S, Hf2 shares edges with 2 Ag and 6 Hf.", "No lower state came from starting with parallel spins.", "Its Fermi level lies about 0.4 eV above a gap of about 1.2 eV, with 1 electron between them for every 13 atoms."]}, "run_times": {"relaxation_and_ground_state": ["The learned potential PET-MAD, first guess at the structure, which DFT may not use (13 atoms): 11 s on 4 vCPUs (Intel Xeon).", "r²SCAN single point, 5 runs (13 atoms): from 5 s (5×5×5 k-mesh, light settings) to 12 s (7×7×7 k-mesh) on 4 vCPUs (AMD EPYC), summing to 43 s.", "r²SCAN relaxation (13 atoms, 5×5×5 k-mesh, 6 steps): 10 s on 16 vCPUs (Intel Xeon).", "r²SCAN single point with band energies (13 atoms, 196 k-points, bands at 101 k-points): 11 s on 16 vCPUs (Intel Xeon).", "r²SCAN single point with density of states (13 atoms, 4×4×4 k-mesh, 8×8×8 k-mesh for the density of states): 8 s on 16 vCPUs (AMD EPYC).", "r²SCAN+SOC single point with density of states (13 atoms, 4×4×4 k-mesh, 8×8×8 k-mesh for the density of states): 18 s on 16 vCPUs (AMD EPYC).", "Together these used 16 vCPU-minutes."]}}